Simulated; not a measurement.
{"formula": "PtS2", "space_group": "P6_3mc", "property": "Raman spectrum", "method": {"name": "harmonic modes at Γ, from force constants by displacements in r²SCAN+rVV10, and Born charges and Raman tensors by perturbation theory in r²SCAN, with Placzek's formula for a powder's areas at 532 nm and 300 K, off resonance", "program": "The DFT code, with our own scripts for the modes, their symmetries and their areas", "known_error": "In our tests on 40 insulators, half of 110 measured Raman lines were met within 1.4%, and nine in ten within 7%; the line of largest area was the one that is measured strongest in 8 of 10 crystals (whose spectra we took from memory), and no efficiency was set against a measured one."}, "notes": ["Strongest means of largest area. Widths aren't calculated, and a narrow line may stand taller.", "Only a few kinds of bond are examined in naming a mode's motion, so it may also stretch others.", "Polar modes are given at their transverse frequencies, with only the Raman area that is scattered within about 15 cm⁻¹ of those. Their longitudinal and oblique waves scatter at other frequencies, and are left out of the lines, the total and the shares.", "Stability away from Γ wasn't calculated.", "The values leave out spin–orbit coupling."], "caution": "Some of these results are doubtful; see the notes after them.", "structure": {"cell": {"a": 3.538, "c": 10.69}, "sites": [["Pt", "2b", "1/3", "2/3", 0], ["S", "2a", 0, 0, 0.1159], ["S", "2b", "1/3", "2/3", 0.3845]], "relaxed_in": "r²SCAN+rVV10", "starting_structure": "a calculated one from the Open Quantum Materials Database"}, "values": {"lines_allowed_by_symmetry": 7, "strongest_line_cm-1": 346, "strongest_line_percent_of_area": 40, "strongest_line_efficiency_1e-9_per_cm_per_sr": 17000, "total_efficiency_1e-9_per_cm_per_sr": 42000, "lines": [{"frequency_cm-1": 28, "symmetry": "E2", "area_percent_of_strongest": null, "kinetic_energy_and_motion": "Pt 77%, S 23%"}, {"frequency_cm-1": 300, "symmetry": "E2", "area_percent_of_strongest": 48, "kinetic_energy_and_motion": "S 100%"}, {"frequency_cm-1": 302, "symmetry": "E1", "area_percent_of_strongest": 90, "kinetic_energy_and_motion": "S 99%"}, {"frequency_cm-1": 315, "symmetry": "E1", "area_percent_of_strongest": 7, "kinetic_energy_and_motion": "S 77%, Pt 23%; stretches Pt–S"}, {"frequency_cm-1": 324, "symmetry": "E2", "area_percent_of_strongest": 3, "kinetic_energy_and_motion": "S 77%, Pt 23%; stretches Pt–S"}, {"frequency_cm-1": 326, "symmetry": "A1", "area_percent_of_strongest": 2, "kinetic_energy_and_motion": "S 76%, Pt 24%"}, {"frequency_cm-1": 346, "symmetry": "A1", "area_percent_of_strongest": 100, "kinetic_energy_and_motion": "S 100%"}], "optical_modes_by_where_symmetry_allows_them": {"Raman": "3E2", "Raman and infrared": "2A1 + 2E1", "neither Raman nor infrared": "3B1"}, "mean_electronic_permittivity": 12.46}, "ground_state": {"method": "r²SCAN+rVV10", "program": "dft", "energy_above_hull_meV_per_atom": 0, "magnetic_order": "none"}, "notes_on_the_results": {"notes": ["Its lines under 50 cm⁻¹ aren't counted among the strongest, in the shares or in the efficiencies. They lie close to the laser's own line, and their areas go nearly as the inverse square of an unsure frequency. As calculated, and in percent of the strongest line above 50 cm⁻¹, the area is 39 at 28 cm⁻¹.", "The line at 302 cm⁻¹ is 90% as strong as the strongest, so a small error could make them change places.", "In the vibration at 346 cm⁻¹, with the largest move of an atom taken as 0.1 Å, the first-order changes of length include +0.04 to +0.05 Å for Pt–S (2.39 Å long).", "For the three strongest lines above 50 cm⁻¹, the sites with at least 15% of the kinetic energy are: S2 (60%) and S1 (40%) in the A1 line at 346 cm⁻¹; S1 (69%) and S2 (29%) in the E1 line at 302 cm⁻¹; S1 (56%) and S2 (44%) in the E2 line at 300 cm⁻¹. An element's sites are numbered in the structure's order.", "With a least direct gap of only 1.26 eV in r²SCAN+rVV10, the Raman strengths are rough, and in our test a gap of 1.2 eV gave ZnO the wrong strongest line. They grow fast as a gap narrows, so any error in the gap shows in them, and a laser of 2.33 eV that is near the real gap, or above it, gives other strengths, by resonance.", "The remaining notes are on the crystal's structure and ground state.", "At its size, the gap in r²SCAN+rVV10 is typically 20 to 40% too narrow, by our tests, and can be under half the real one."]}, "run_times": {"this_property": ["r²SCAN+rVV10 finite-difference Γ-point phonons with their ground state (6 atoms, 243 k-points): 29 s on 16 vCPUs (Intel Xeon).", "r²SCAN DFPT permittivity and Born charges with their ground state (6 atoms, 243 k-points, further k-points of its own for the field's response): 25 s on 4 vCPUs (Intel Xeon).", "r²SCAN DFPT Raman tensors and χ⁽²⁾ with their ground state (6 atoms, 147 k-points, 576-point k-mesh for the density and further k-points of its own for the field's response): 48 s on 16 vCPUs (Intel Xeon).", "Together these used 22 vCPU-minutes."]}}